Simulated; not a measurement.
{"formula": "CuAl2AsSe2", "space_group": "I-4m2", "property": "Raman spectrum", "method": {"name": "harmonic modes at Γ, from force constants, Born charges and Raman tensors by perturbation theory in r²SCAN, with Placzek's formula for a powder's areas at 532 nm and 300 K, off resonance", "program": "The DFT code, with our own scripts for the modes, their symmetries and their areas", "known_error": "In our tests on 40 insulators, half of 110 measured Raman lines were met within 1.4%, and nine in ten within 7%; the line of largest area was the one that is measured strongest in 8 of 10 crystals (whose spectra we took from memory), and no efficiency was set against a measured one."}, "notes": ["Strongest means of largest area. Widths aren't calculated, and a narrow line may stand taller.", "Only a few kinds of bond are examined in naming a mode's motion, so it may also stretch others.", "Polar modes are given at their transverse frequencies, with only the Raman area that is scattered within about 15 cm⁻¹ of those. Their longitudinal and oblique waves scatter at other frequencies, and are left out of the lines, the total and the shares.", "The remaining notes are on the crystal's structure and ground state.", "r²SCAN puts Cu's and Ag's filled d levels too high, so such a compound's gap is typically 0.6 to 1.1 eV too narrow, and can close."], "caution": "Some of these results are doubtful; see the notes after them.", "structure": {"cell": {"a": 3.954, "c": 16.907}, "sites": [["Cu", "2a", 0, 0, 0], ["Al", "4e", 0, 0, 0.3344], ["As", "2c", 0, 0.5, 0.25], ["Se", "4f", 0, 0.5, 0.5819]], "relaxed_in": "r²SCAN", "starting_structure": "a calculated one, made by putting other elements into a structure from the Materials Project or the Crystallography Open Database and relaxing it with the learned potential PET-OMat"}, "values": {"lines_allowed_by_symmetry": 10, "strongest_line_cm-1": 163, "strongest_line_percent_of_area": 55, "strongest_line_efficiency_1e-9_per_cm_per_sr": 1900, "total_efficiency_1e-9_per_cm_per_sr": 3400, "lines": [{"frequency_cm-1": 66, "symmetry": "E", "area_percent_of_strongest": "<1", "kinetic_energy_and_motion": "Cu 40%, Se 35%"}, {"frequency_cm-1": 97, "symmetry": "E", "area_percent_of_strongest": 6, "kinetic_energy_and_motion": "Se 37%, As 35%, Al 28%"}, {"frequency_cm-1": 138, "symmetry": "B2", "area_percent_of_strongest": "<1", "kinetic_energy_and_motion": "Cu 75%, As 20%; stretches Cu–Se"}, {"frequency_cm-1": 163, "symmetry": "A1", "area_percent_of_strongest": 100, "kinetic_energy_and_motion": "Se 92%"}, {"frequency_cm-1": 184, "symmetry": "E", "area_percent_of_strongest": 46, "kinetic_energy_and_motion": "Se 57%, Cu 41%; stretches Cu–Se"}, {"frequency_cm-1": 202, "symmetry": "B2", "area_percent_of_strongest": "<1", "kinetic_energy_and_motion": "Se 49%, As 43%"}, {"frequency_cm-1": 313, "symmetry": "E", "area_percent_of_strongest": 2, "kinetic_energy_and_motion": "Al 74%, Se 25%; stretches Al–Se"}, {"frequency_cm-1": 349, "symmetry": "E", "area_percent_of_strongest": 2, "kinetic_energy_and_motion": "Al 72%, As 27%"}, {"frequency_cm-1": 379, "symmetry": "B2", "area_percent_of_strongest": 1, "kinetic_energy_and_motion": "Al 79%, As 16%; stretches Al–Se"}, {"frequency_cm-1": 406, "symmetry": "A1", "area_percent_of_strongest": 22, "kinetic_energy_and_motion": "Al 92%; stretches Al–Se"}], "optical_modes_by_where_symmetry_allows_them": {"Raman": "2A1", "Raman and infrared": "3B2 + 5E"}, "mean_electronic_permittivity": 7.35}, "ground_state": {"method": "r²SCAN", "program": "dft", "energy_above_hull_meV_per_atom": 13, "magnetic_order": "none"}, "notes_on_the_results": {"notes": ["In the vibration at 163 cm⁻¹, with the largest move of an atom taken as 0.1 Å, the first-order changes of length include +0.06 Å for Cu–Se (2.41 Å long), −0.03 Å for Al–Se (2.43 Å long) and −0.03 Å for Al–As (2.44 Å long).", "With a least direct gap of only 1.15 eV in r²SCAN, the Raman strengths are rough, and in our test a gap of 1.2 eV gave ZnO the wrong strongest line. They grow fast as a gap narrows, so any error in the gap shows in them, and a laser of 2.33 eV that is near the real gap, or above it, gives other strengths, by resonance.", "A separate calculation of its harmonic spectrum, by frozen waves, found no imaginary mode at its own wavevectors."]}, "run_times": {"this_property": ["r²SCAN DFPT Γ-point phonons, permittivity and Born charges with their ground state (6 atoms, 243 k-points, further k-points of its own for the field's response): 26 s on 16 vCPUs (AMD EPYC).", "r²SCAN DFPT Raman tensors and χ⁽²⁾ with their ground state (6 atoms, 64 k-points, 512-point k-mesh for the density and further k-points of its own for the field's response): 5.6 min on 16 vCPUs (AMD EPYC).", "Together these used 96 vCPU-minutes."]}}